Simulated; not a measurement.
{"property": "adsorption energy", "adsorbate": "ZrCp(NMe2)3", "adsorbate_name": "(cyclopentadienyl)tris(dimethylamido)zirconium", "adsorbate_formula": "C11H23N3Zr", "surface": "TiN(111), with a full layer of O in the places of the next N", "series": ["Adsorption of compounds of Zr on TiN(111), with a full layer of O in the places of the next N, changing the ligands", "Adsorption of ZrCp(NMe2)3 on TiN(111), changing how the surface is ended"], "definition": "The energy of the slab with one adsorbate, less those of the relaxed clean slab and the free adsorbate, so that a negative one means binding. It has no zero-point, thermal or spin–orbit term.", "method": "Plane-wave PAW DFT, with a dipole correction and Gaussian smearing of 0.2 eV, extrapolated to none. r²SCAN+rVV10 relaxed the slabs at a cutoff of 570 eV with a shifted 2×2 mesh, and their energies are single points with a shifted 3×3 mesh. rev-vdW-DF2 and vdW-DF2 each relaxed the lowest structure and its references again, with no search of its own (so a looser form may be lower in it) and with the slab scaled to its own lattice, at 510 eV (570 for vdW-DF2). The free adsorbate is in a box, at Γ with 0.01 eV of smearing, relaxed from a conformer that the learned potential OrbMol chose. The DFT code's cutoffs are the middle of a smooth edge, and its single points have its search for lower electronic states. The slab's runs have no spin.", "slab": "The slab was cut from the bulk crystal, with 7 atomic layers, of which 4 are Ti. The lowest 3 are held at the bulk's places. A held layer of O covers its back. Its pattern was then repeated in a wider cell. Its cell has 76 Ti, 57 N and 38 O, and one adsorbate on one side, which is 0.68 per nm².", "search": "The learned potential PET-MAD with D3 and another learned potential proposed poses from 240 starts and 48 further moves. DFT took a few steps in 14 trials, and went on to relax 3. The search was for the whole molecule, and didn't look for its reactions, whose products may lie much lower. A further search with PET-MAD, from 80 more starts, let the molecule's ligands slip on its metal, and DFT's trials include its best whole poses. Starts were put in contact, so a barrier may lie between the gas and a structure here.", "known_errors": "This sort of face wasn't checked against measurements. On others r²SCAN+rVV10 mostly bound small adsorbates too strongly, with mean errors of 23% for atoms, radicals and CO on bare metals, 31% for other molecules there and 41% on bare conducting compounds. Against the RPA on its own structures, on Cu, Ru, Mo and TiN, r²SCAN+rVV10 bound molecules more strongly by 0.42 eV on average (44%, in 38 cases), and atoms and radicals by 0.45 eV (12%, in 17). rev-vdW-DF2 did so by 21% and 13%. In 70 random cases, two searches that were at least as thorough as this one differed by over 0.05 eV in five (by up to 1.2 eV, or about 50%), and in a sixth only one of them found a minimum with the molecule whole. So a lower structure is missed in a few per cent or more. In 25 cases, 1.3 to 2 times the area moved the energy by 0.02 eV on average (1%), and 0.19 at most. On ten metallic faces two more held layers moved CO's and O's energies by 0.06 eV on average (2%), and by 0.13 at most.", "notes": ["The full, ordered layer is an idealised ending."], "adsorption_energy_eV": {"r²SCAN+rVV10": -2.11, "rev-vdW-DF2": -1.83, "vdW-DF2": -2.32}, "agreement": "The 3 functionals agree on the sign. They span 0.49 eV, or 23% of r²SCAN+rVV10's value.", "in_r²SCAN+rVV10": {"geometry": {"about": "A bond here is a distance within 0.4 Å of the sum of two covalent radii, or 0.3 Å with H.", "binding": "1 of its N is bonded to 1 Ti of the surface. Within the slab 3 Ti–N bonds opened.", "bonds_to_the_surface": {"adsorbate N (which had bonds to 2 C and 1 Zr) to surface Ti (which had 3 N and 3 O among its neighbours)": {"ang": [2.03], "bond_index_ICOBI": [0.67]}}, "height_of_its_lowest_N_over_the_outermost_O_ang": 2.58, "its_most_changed_bonds_free_and_adsorbed_ang": {"Zr–N": [[2.061, 2.336], [2.061, 2.001], [2.073, 2.062]], "Zr–C": [[2.588, 2.508], [2.561, 2.494], [2.585, 2.548], [2.536, 2.511]], "C–N": [[1.442, 1.486], [1.456, 1.49], [1.446, 1.459], [1.444, 1.449]]}, "angles_free_and_adsorbed_deg": {"at its bonded N": [[110.5, 110.7, 138.6], [108.4, 108.8, 111.5]]}, "largest_move_in_the_slab_but_for_H_ang": {"Ti": 1.53}, "shortest_distance_to_its_periodic_images_ang": 5.96}, "parts_of_the_energy_eV": {"straining_the_slab": 1.48, "straining_the_adsorbate": 0.76, "between_its_periodic_images_without_the_slab": -0.01, "joining_the_two_in_those_shapes": -4.34}, "rVV10's_term_within_the_whole_eV": -0.74, "bader_charges_e": {"net_on_the_adsorbate's_atoms": 0.31, "at_its_closest_bonds_before_and_after": {"adsorbate N (which had bonds to 2 C and 1 Zr)": [-1.24, -1.26], "surface Ti (which had 3 N and 3 O among its neighbours)": [2.09, 2.18]}}, "dipole_of_the_free_adsorbate_debye": 0.41, "work_function_clean_and_covered_eV": [5.63, 3.43], "d_band_centre_of_the_clean_site_from_the_fermi_level_eV": {"Ti": 0.69}, "structure": {"about": "In Å, from the slab's nearest atom, with z along the outward normal.", "cell_ang": [[13.02, 0.0, 0.0], [-6.51, 11.276, 0.0], [0.0, 0.0, 33.0]], "adsorbate": ["Zr -1.67 -0.32 3.29", "C -1.40 -2.78 3.73", "C -1.86 -2.70 2.39", "C -3.17 -2.20 2.41", "C -3.53 -1.95 3.75", "C -2.43 -2.32 4.57", "H -0.43 -3.14 4.05", "H -1.31 -3.00 1.51", "H -3.78 -2.02 1.53", "H -4.47 -1.55 4.10", "H -2.40 -2.25 5.65", "C 0.91 1.29 2.31", "N 0.26 -0.02 2.01", "C 1.22 -1.11 2.32", "H 1.92 1.31 1.88", "H 0.35 2.11 1.89", "H 0.99 1.43 3.40", "H 2.18 -0.92 1.84", "H 0.84 -2.07 1.97", "H 1.39 -1.17 3.40", "C -1.55 1.59 5.80", "N -1.01 0.45 5.08", "C -0.08 -0.27 5.91", "H -2.02 1.27 6.75", "H -0.76 2.31 6.05", "H -2.31 2.11 5.21", "H 0.80 0.35 6.16", "H -0.53 -0.59 6.86", "H 0.30 -1.17 5.41", "C -2.54 2.20 2.58", "N -3.15 0.88 2.66", "C -4.54 0.90 2.28", "H -3.08 2.93 3.21", "H -2.52 2.58 1.55", "H -1.50 2.19 2.95", "H -5.13 1.47 3.01", "H -4.67 1.38 1.31", "H -4.94 -0.11 2.22"], "nearest_atoms_of_the_slab": ["Ti 0.00 0.00 0.00", "O -3.78 2.58 -0.60", "O -0.70 -1.61 -0.45", "O -6.18 0.79 -0.60", "O 1.74 0.20 -0.48", "O -3.09 -3.36 -0.60", "O -3.43 -0.40 -0.58", "O -1.06 1.42 -0.43", "O -0.34 -4.55 -0.60", "O 1.37 3.16 -0.58", "O 2.05 -2.76 -0.58", "O -5.82 -2.17 -0.59", "O -1.38 4.36 -0.59", "Ti -5.48 2.38 -1.56", "O 4.45 -0.99 -0.60", "O 4.11 1.98 -0.60", "Ti -2.38 -1.75 -1.62", "Ti -5.10 -0.58 -1.51", "Ti -2.72 1.16 -1.61", "Ti -3.07 4.14 -1.50", "Ti 2.71 -1.19 -1.62", "Ti -2.05 -4.72 -1.50", "Ti 0.35 -2.94 -1.62", "Ti 2.36 1.78 -1.62", "O -6.51 3.76 -0.60", "Ti -4.79 -3.56 -1.53", "Ti -0.33 2.94 -1.61", "N 0.70 1.63 -2.81", "N -1.76 -0.20 -2.80", "N 1.06 -1.42 -2.81"]}}, "as_the_other_functionals_relaxed_it": {"rev-vdW-DF2": {"lattice_longer_by_percent": 0.1, "bond_from_its_N_to_Ti_ang": 2.04}, "vdW-DF2": {"lattice_longer_by_percent": 2.5, "bond_from_its_N_to_Ti_ang": 2.09}}, "orbital_levels_from_the_vacuum_eV": {"about": "An empty level within 1.2 eV of the vacuum is left out.", "r²SCAN+rVV10": {"free_adsorbate": {"highest_filled": -4.51}}}, "runs_below": "They are those on the slab with its adsorbate, and any that ran out of memory. The references' had like inputs, and are left out with their warnings. The first steps were stopped after six on purpose, which the DFT code can call a failure.", "run_times": ["run in the DFT code that needed more memory, 12 runs: 65 to 458 s each on 8 vCPUs (AMD EPYC, Intel Xeon).", "relaxations with a learned potential, and not DFT (209 atoms): 37 s on one shared H100.", "search for poses with the learned potential PET-MAD-S 1.6.0 and D3, 2 runs (209 atoms): 2,567 to 2,888 s each on 16 vCPUs (AMD EPYC).", "r²SCAN+rVV10 first steps from several poses in the DFT code, 4 runs (209 atoms): 1,062 to 2,853 s each on 16 vCPUs (AMD EPYC, Intel Xeon).", "r²SCAN+rVV10 relaxation, 5 runs (209 atoms): 339 to 2,908 s each on 16 vCPUs (Intel Xeon).", "r²SCAN+rVV10 single point (209 atoms): 780 s on 32 vCPUs (AMD EPYC).", "rev-vdW-DF2 relaxation (209 atoms): 442 s on 16 vCPUs (Intel Xeon).", "rev-vdW-DF2 single point (209 atoms): 191 s on 32 vCPUs (Intel Xeon).", "vdW-DF2 relaxation (209 atoms): 1,142 s on 16 vCPUs (Intel Xeon).", "vdW-DF2 single point (209 atoms): 130 s on 32 vCPUs (AMD EPYC).", "run in the DFT code that needed more memory: 967 s on 16 vCPUs (AMD EPYC)."]}